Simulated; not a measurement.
{"formula": "TiIr4Ga3", "space_group": "Pmma", "property": "plasma frequency and Fermi velocity", "method": {"name": "r²SCAN", "program": "The DFT code and BoltzTraP2 26.3.1", "known_error": "In our tests on 28 metals, its plasma frequencies missed the measured ones by 13% in the median and were mostly too high, most of all in the magnets Fe and FeSn, at 1.7 and 2.6 times the measured."}, "notes": ["BoltzTraP2 interpolated the bands from 7568 irreducible k-points. The sums over the Fermi surface are at 300 K, without spin–orbit coupling. The plasma frequency is Drude's, unscreened. All electrons are taken to have one mean free path λ, which isn't calculated. Correlations that make electrons heavier are left out."], "caution": "The crystal's structure or ground state is in some doubt; see the notes after the results.", "values": {"plasma_frequency_eV": 3.08, "rms_fermi_velocity_1e5_m_per_s": 3.34, "resistivity_times_mean_free_path_1e-16_ohm_m2": 22.4, "lowest_plasma_frequency_eV": 1.43, "highest_plasma_frequency_eV": 3.81, "resistivity_times_mean_free_path_along_best_axis_1e-16_ohm_m2": 14.3, "resistivity_times_mean_free_path_along_worst_axis_1e-16_ohm_m2": 57.6}, "structure": {"cell": {"a": 8.758, "b": 5.835, "c": 4.422}, "sites": [["Ti", "2a", 0, 0, 0], ["Ir", "4h", 0, 0.2526, 0.5], ["Ir", "4k", 0.25, 0.2545, 0.0571], ["Ga", "2b", 0, 0.5, 0], ["Ga", "2e", 0.25, 0, 0.5511], ["Ga", "2f", 0.25, 0.5, 0.5485]], "relaxed_in": "r²SCAN", "starting_structure": "a calculated one from the Alexandria database"}, "ground_state": {"method": "r²SCAN", "program": "dft", "energy_above_hull_meV_per_atom": 55, "magnetic_order": "none"}, "notes_on_the_results": {"notes": ["The plasma frequency is 3.81 eV along a, 3.44 along c and 1.43 along b, with a root mean square of 3.08. On their own k-mesh, these sums have 0.46 states per eV and atom at the Fermi level.", "The resistivity times λ is 14.3 × 10⁻¹⁶ Ω m² along a, 21.5 along c and 57.6 along b, with a harmonic mean of 22.4.", "The remaining notes are on the crystal's structure and ground state.", "Started from a learned potential's guess instead, DFT relaxes the crystal into another form, with space group P4/mmm and 14.10 Å³ per atom, which is 24 meV per atom lower, and which the energy above the hull doesn't count."]}, "run_times": {"this_property": ["r²SCAN single point with band energies, 21 runs (16 atoms, 210 k-points): from 15 s (bands at 69 k-points) to 1.9 min (bands at 920 k-points) on 16 vCPUs (Intel Xeon), summing to 19 min.", "BoltzTraP2, band interpolation and Boltzmann transport, 5 runs (16 atoms, 8 bands): from 3 s (69 irreducible k-points) to 40 s (2,760 irreducible k-points) on 4 vCPUs (Intel Xeon), summing to 58 s.", "BoltzTraP2, band interpolation and Boltzmann transport (16 atoms, 8 bands, 7,568 irreducible k-points): 3.0 min on 32 vCPUs (Intel Xeon).", "Together these used 6.9 vCPU-hours."]}}